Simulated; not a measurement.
{"formula": "Ba4PbS5", "space_group": "I4", "property": "effective masses", "method": {"name": "r²SCAN+rVV10 without spin–orbit coupling or phonons, as the bare bands' conductivity masses, averaged over each edge's carriers at 300 K", "program": "The DFT code and BoltzTraP2 26.3.1", "known_error": "In our tests against HSE06 with spin–orbit coupling, r²SCAN's mean masses were 8% off for the electrons of 12 semiconductors and 13% off for the holes of nine, which were mostly too light."}, "notes": ["A carrier's mass is the harmonic mean over directions.", "The distance to the next band is the least at one k-point, among the states within 0.1 eV of the edge.", "Spin–orbit coupling on its heavy atoms can change the masses markedly.", "Coordinates of k are in the reciprocal axes of the conventional cell.", "The remaining notes are on the crystal's structure and ground state.", "The gap in r²SCAN+rVV10 is typically 20 to 30% too narrow, by our tests."], "structure": {"cell": {"a": 9.964, "c": 6.353}, "sites": [["Ba", "8c", 0.1004, 0.2985, 0], ["Pb", "2a", 0, 0, 0.4791], ["S", "2a", 0, 0, 0.0476], ["S", "8c", 0.0975, 0.2948, 0.4992]], "relaxed_in": "r²SCAN+rVV10", "starting_structure": "a calculated one from the Alexandria database"}, "values": {"electron_mass_mₑ": 0.49, "electron_masses_by_direction_mₑ": {"in the ab plane": 0.48, "along c": 0.52}, "electron_density_of_states_mass_mₑ": 0.99, "effective_density_of_conduction_states_at_300_K_per_cm3": 2.5e+19, "conduction_bottom_at": "zone-boundary point k = (1, 0, 0)", "distance_to_the_next_conduction_band_eV": 0.37, "hole_mass_mₑ": 1.5, "hole_masses_by_direction_mₑ": {"in the ab plane": 18, "along c": 0.53}, "hole_density_of_states_mass_mₑ": 6.6, "effective_density_of_valence_states_at_300_K_per_cm3": 4.2e+20, "valence_top_at": "zone-boundary point k = (0.5, 0, 0.5)", "distance_to_the_next_valence_band_eV": 0.37}, "ground_state": {"method": "r²SCAN+rVV10", "program": "dft", "energy_above_hull_meV_per_atom": 4, "magnetic_order": "none"}, "run_times": {"this_property": ["r²SCAN+rVV10 single point with band energies (10 atoms, 32 k-points, bands at 31 k-points): 23 s on 4 vCPUs (Intel Xeon).", "r²SCAN+rVV10 single point with band energies, 5 runs (10 atoms, 32 k-points): from 17 s (bands at 261 k-points) to 52 s (bands at 320 k-points) on 16 vCPUs (Intel Xeon), summing to 2.2 min.", "BoltzTraP2, band interpolation and Boltzmann transport (10 atoms, 7 bands, 722 irreducible k-points): 17 s on 4 vCPUs (AMD EPYC).", "Together these used 38 vCPU-minutes."]}}